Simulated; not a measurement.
{"material": "amorphous Al₆₈P₁₄Si₁₁B₇ oxide", "nominal_atomic_percent": {"Al": 25.23, "B": 2.6, "O": 62.89, "P": 5.19, "Si": 4.08}, "how_its_cells_were_made": "The learned potential PET-MAD-S 1.6 cooled 6 melts of about 101 atoms (starting temperature 3300 to 3800 K) at 92 to 110 K/ps, with its pressure corrected to DFT's, to 45% of their starting temperature, and then to 300 K in a few ps. VASP, in r²SCAN+rVV10 without spin, then relaxed each glass's atoms and volume at 0 K. Springs kept the hot anions from pairing. So fast a quench leaves more disorder than a real glass has, and the composition may really crystallise or unmix.", "cell": "Number 2 of 6. One cell's values scatter about the glass's.", "atoms_in_the_cell": {"Al": 26, "B": 2, "O": 65, "P": 6, "Si": 4}, "structure": {"method": "A learned potential's quench, last relaxed in r²SCAN+rVV10 by our DFT code.", "cubic_cell_side_angstrom": 10.726, "positions_angstrom": {"Al": [[7.37, 7.53, 1.58], [5.15, 7.56, 0.07], [1.38, 8.3, 4.51], [0.44, 3.99, 2.65], [2.49, 10.15, 2.78], [4.39, 7.39, 5.18], [5.23, 7.51, 7.69], [5.96, 5.05, 8.64], [0.32, 0.09, 0.83], [10.38, 3.09, 9.98], [0.2, 4.67, 7.38], [4.9, 5.75, 2.6], [7.18, 8.92, 9.18], [0.52, 6.27, 9.51], [8.05, 4.02, 6.62], [2.25, 2.08, 0.54], [4.82, 0.46, 0.83], [2.12, 7.65, 1.27], [6.1, 1.36, 6.78], [1.47, 0.66, 5.58], [7.02, 6.31, 5.11], [2.43, 9.42, 10.05], [4.96, 3.62, 0.5], [6.85, 2.35, 9.06], [5.1, 4.28, 5.64], [4.46, 10.52, 8.42]], "B": [[5.11, 9.7, 3.41], [3.94, 1.57, 5.88]], "O": [[0.93, 10.64, 9.64], [5.43, 4.25, 2.01], [6.75, 8.4, 0.08], [5.04, 2.46, 5.77], [5.72, 1.12, 8.56], [3.97, 10.49, 10.19], [3.49, 8.09, 0.17], [6.62, 0.47, 0.66], [1.91, 10.11, 4.47], [2.91, 9.47, 8.29], [8.49, 0.98, 3.68], [1.52, 6.17, 0.36], [7.07, 0.29, 5.84], [4.51, 8.85, 4.24], [6.03, 3.72, 9.8], [6.89, 4.5, 5.36], [5.43, 6.63, 9.26], [8.64, 9.27, 4.59], [7.96, 10.43, 9.35], [4.13, 2.09, 0.76], [10.24, 2.61, 3.09], [9.16, 4.14, 10.68], [1.63, 5.11, 6.45], [10.42, 7.72, 3.97], [2.11, 8.41, 2.83], [0.6, 4.43, 9.14], [8.53, 6.43, 6.01], [5.0, 4.98, 7.23], [2.27, 1.95, 9.37], [1.15, 4.78, 4.03], [8.16, 1.96, 10.16], [10.67, 0.14, 2.7], [7.87, 5.91, 1.12], [1.24, 8.44, 6.28], [1.64, 7.44, 8.79], [10.59, 1.08, 5.02], [4.34, 0.48, 6.66], [10.21, 6.24, 7.94], [5.26, 6.06, 4.29], [6.43, 10.07, 3.42], [5.62, 7.12, 1.75], [10.13, 5.22, 1.96], [4.33, 10.33, 2.41], [7.69, 5.21, 8.06], [7.25, 2.65, 7.39], [8.09, 7.83, 8.29], [2.57, 6.73, 4.74], [9.73, 3.82, 6.55], [1.43, 0.68, 7.32], [9.82, 6.57, 10.55], [3.2, 6.03, 2.08], [7.83, 7.07, 3.66], [3.65, 7.54, 6.89], [1.87, 3.73, 1.52], [0.39, 2.01, 0.46], [8.8, 8.5, 2.13], [9.2, 0.06, 0.71], [2.1, 0.55, 1.48], [2.78, 1.77, 5.28], [3.66, 4.61, 10.56], [10.53, 1.95, 8.63], [1.17, 9.03, 0.58], [6.0, 7.4, 6.14], [3.46, 4.4, 4.9], [5.6, 9.11, 8.37]], "P": [[2.19, 5.22, 5.04], [8.0, 0.5, 10.65], [9.01, 8.11, 3.61], [9.26, 5.46, 0.71], [1.11, 1.16, 8.71], [10.04, 1.19, 3.6]], "Si": [[2.59, 5.08, 0.9], [7.6, 10.54, 4.44], [8.65, 6.54, 7.59], [2.23, 8.19, 7.5]]}}, "density": {"method": "The volume that VASP's r²SCAN+rVV10 gave after the learned potential's quench.", "known_error": "It was 4% from the measured density (root mean square) in 45 oxide glasses and dense films.", "g_per_cm3": 2.77}, "thermal_conductivity": {"method": "Calculated by the harmonic theory of Allen and Feldman, in r²SCAN+rVV10 without spin, by our plane-wave PAW DFT code. That relaxed the cell's atoms again at its volume, to 0.003 eV/Å, and found its force constants by perturbation theory, at 500 eV and Γ. They were interpolated to 4×4×4 wavevectors, with the long-ranged forces of the Born charges. A mode's diffusivity sums its couplings to the others by the heat flux, and we gave that sum's delta function a Gaussian's standard deviation of 1.5 meV, which is four spacings of the lower half of the modes. The modes have Bose–Einstein statistics, and the structure is frozen at every temperature. Anharmonicity, the long free paths of sound waves, any electrons' heat and a film's interfaces are left out.", "known_error": "It usually reads low, and it failed its check on films. For about 55 bulk oxide glasses at room temperature, it gave a median 0.8 of the measured value, and 0.65 to 1.1 for eight in ten. About a quarter of those were measured as diffusivities, which we multiplied by our own heat capacities. For 19 oxide and nitride films the median was 0.8 too, but that range was 0.5 to 1.6, and it predicted the changes between one laboratory's films no better than assuming none. In–Zn and In–Ga–Zn oxides read 0.45 to 0.75, and no oxide of Hf or Zr could be checked. Other temperatures are nearly unchecked, and the cold values can be much lower still, as Si₃N₄'s was at 100 K.", "at_300_k_w_per_m_k": 1.05, "along_x_y_and_z_at_300_k_w_per_m_k": [1.07, 1.03, 1.05], "by_temperature_w_per_m_k": {"100 K": 0.448, "150 K": 0.671, "200 K": 0.837, "250 K": 0.959, "300 K": 1.05, "400 K": 1.17, "500 K": 1.23, "600 K": 1.28}}, "dielectric_response": {"method": "Perturbation theory in r²SCAN+rVV10 by our DFT code, on a shifted 2×2×2 mesh, with the ions' part from the harmonic modes at Γ. One soft mode can dominate that part in a cell.", "known_error": "These weren't themselves checked against measurements. In 356 oxide cells both constants were a median 2% above those of a method in VASP, whose static constant erred by about 25% against measured oxides. That one was 1.6 to 1.8 times too high for five of nine films with much La or Zr, and only 0.4 to 0.6 of the four highest measured constants, those of Nb₂O₅, SrTa₂O₆, LaLuO₃ and a bismuth borate.", "electronic_dielectric_constant": 2.51, "static_dielectric_constant": 6.63, "mean_born_charges_e": {"Al": 2.76, "B": 2.13, "O": -1.69, "P": 3.51, "Si": 3.11}}, "run_times": ["r²SCAN+rVV10 relaxation, perturbation theory with a field and Allen–Feldman sums in our DFT code (103 atoms): 443 s on 16 vCPUs (AMD EPYC)."]}